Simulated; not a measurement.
{"formula": "Ba5Te4Se", "space_group": "Immm", "property": "large polarons", "method": {"name": "r²SCAN+rVV10, by Fröhlich's model and Feynman's solution of it, from the band masses, the Born charges and the vibrations at Γ, with the response to a field in r²SCAN", "program": "dft", "known_error": "In our tests on six simple semiconductors and halides, the electrons' coupling lay within 20% of the value that follows from measurements in five (listed by Devreese, arXiv:cond-mat/0004497) and was half of it in CuCl (whose measured phonon we took from memory), and holes, edges of d or f bands and compounds of Pb, Bi or Po weren't tested."}, "notes": ["Spin–orbit coupling is left out. Where an edge is made of the levels of Te or Se, other than s levels, it can change that carrier's mass severalfold, and the other values change with the mass.", "Masses are in electron masses, at the polar phonons' energy from each band edge, and α is the Fröhlich coupling. The model leaves out short-range forces, which can trap a carrier whatever its α.", "Here k is in the reciprocal vectors of the cell that is given.", "The remaining notes are on the crystal's structure and ground state.", "The gap in r²SCAN+rVV10 is typically 20 to 30% too narrow, by our tests.", "With spin–orbit coupling a gap in r²SCAN+rVV10 is usually too narrow, so it needn't be nearer the real one than the gap without."], "structure": {"cell": {"a": 4.894, "b": 6.948, "c": 24.544}, "sites": [["Ba", "2a", 0, 0, 0], ["Ba", "4i", 0, 0, 0.2014], ["Ba", "4i", 0, 0, 0.4066], ["Te", "4j", 0.5, 0, 0.0997], ["Te", "4j", 0.5, 0, 0.3032], ["Se", "2d", 0.5, 0, 0.5]], "relaxed_in": "r²SCAN+rVV10", "starting_structure": "a calculated one from the Alexandria database"}, "values": {"electron_frohlich_coupling": null, "electron_polaron_binding_meV": null, "electron_polaron_mass_m_e": null, "hole_frohlich_coupling": 2.16, "hole_polaron_binding_meV": 39, "hole_polaron_mass_m_e": 0.95, "mean_longitudinal_polar_phonon_meV": 18}, "ground_state": {"method": "r²SCAN+rVV10", "program": "dft", "energy_above_hull_meV_per_atom": 12, "magnetic_order": "none"}, "notes_on_the_results": {"notes": ["ε∞ is 5.28 and ε₀ is 11.8, and 1/ε∞ − 1/ε₀, as a mean over directions, is 0.104. The longitudinal polar modes that screen most lie at about 18 meV.", "Electrons, at the zone-boundary point k = (0.5, 0, 0.5): the conductivity mass is 0.40, and α uses ⟨√m⟩² = 0.44. Summed over the polar modes, α is 1.92, and with a mean phonon of 18 meV the length √(ħ/2mω) is 22.1 Å. The polaron is bound by 34.9 meV, and its mass is 0.60. With the band's anisotropy, the coupling adds to the polaron's mass, to first order, as α = 2.20 would in a round band. By direction and band, the masses run from about 0.29 to 1.4 or more, so one mass stands for them only roughly. None of these numbers for the electrons counts as a value, since in r²SCAN+rVV10 another valley at the zone-boundary point k = (0, 0, 1), or a flat stretch of the band, lies within 0.05 eV of their edge, and the model leaves that out.", "Holes, at Γ: the conductivity mass is 0.57, and α uses ⟨√m⟩² = 0.55, over 2 bands. Summed over the polar modes, α is 2.16, and with a mean phonon of 18 meV the length √(ħ/2mω) is 19.9 Å. The polaron is bound by 39.1 meV, and its mass is 0.95. With the band's anisotropy, the coupling adds to the polaron's mass, to first order, as α = 2.64 would in a round band. The bands' mixing, which is left out, would make the polaron heavier. By direction and band, the masses run from about 0.16 to 1.7 or more, so one mass stands for them only roughly.", "Each band within 0.12 eV of an edge is calculated out to 0.4 Å⁻¹ from it, and interpolated smoothly between the calculated directions. The conductivity mass is from the carriers' mean squared speed in those bands, by Boltzmann's weights. Their kT is set to two fifths of the phonons' energy, so that a parabolic band's current would be carried at that energy.", "For the coupling and the range of masses, a band is taken as a parabola in each direction, which understates α and the polaron's mass where it flattens further out. Where it doesn't reach the phonons' energy, the parabola is fitted where it comes nearest to that, and is rough. In the coupling, a split-off band counts by its Boltzmann factor at 300 K, or is left out if it's over 0.04 eV away and flat in some direction. A polaron's mass is the conductivity mass times the factor that Feynman's whole solution gives for the ellipsoid that best fits its band."]}, "run_times": {"this_property": ["r²SCAN+rVV10 finite-difference Γ-point phonons with their ground state (10 atoms, 40 k-points): 80 s on 16 vCPUs (Intel Xeon).", "r²SCAN DFPT permittivity and Born charges with their ground state (10 atoms, 40 k-points, further k-points of its own for the field's response): 50 s on 16 vCPUs (AMD EPYC).", "r²SCAN+rVV10 single point with band energies, 2 runs (10 atoms, 25 k-points): 11 s (bands at 56 k-points) and 20 s (bands at 105 k-points) on 16 vCPUs (Intel Xeon).", "r²SCAN+rVV10 single point with band energies, 2 runs (10 atoms, 25 k-points, bands at 15 k-points): 23 to 32 s each on 4 vCPUs (Intel Xeon).", "Together these used 47 vCPU-minutes."]}}